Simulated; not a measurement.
{"formula": "Sr3Mg7Pt4", "space_group": "C2/m", "property": "electric field gradients and quadrupole couplings", "method": {"name": "r²SCAN", "program": "dft", "known_error": "These runs use's own PAW data, which differ from the ground state's."}, "notes": ["The gradients are for atoms at rest. Vzz is the tensor's principal value of largest size. A coupling is the size of eQVzz/h, for the isotope's tabulated quadrupole moment Q (Stone, IAEA, INDC(NDS)-0833, 2021). A site's number counts its element's sites in the structure's order.", "Spin–orbit coupling is left out, which can move the gradients at and beside Pt. In our tests it moved some heavy elements' by next to nothing, and Bi's in Bi₂Se₃ by over half."], "caution": "Some of these results are doubtful; see the notes after them.", "values": {"sites": {"Sr1": {"Vzz_1e21_V_per_m2": 2.07, "asymmetry": 0.59, "isotope": "87Sr", "quadrupole_coupling_size_MHz": 15.3, "highest_NQR_line_MHz": 2.47}, "Sr2": {"Vzz_1e21_V_per_m2": 6.93, "asymmetry": 0.11, "isotope": "87Sr", "quadrupole_coupling_size_MHz": 51.1, "highest_NQR_line_MHz": 8.52}, "Mg1": {"Vzz_1e21_V_per_m2": -2.74, "asymmetry": 0.01, "isotope": "25Mg", "quadrupole_coupling_size_MHz": 13.2, "highest_NQR_line_MHz": 3.95}, "Mg2": {"Vzz_1e21_V_per_m2": 1.37, "asymmetry": 0.44, "isotope": "25Mg", "quadrupole_coupling_size_MHz": 6.61, "highest_NQR_line_MHz": 1.92}, "Mg3": {"Vzz_1e21_V_per_m2": -0.55, "asymmetry": 0.34, "isotope": "25Mg", "quadrupole_coupling_size_MHz": 2.66, "highest_NQR_line_MHz": 0.781}, "Mg4": {"Vzz_1e21_V_per_m2": 1.62, "asymmetry": 0.54, "isotope": "25Mg", "quadrupole_coupling_size_MHz": 7.79, "highest_NQR_line_MHz": 2.22}, "Pt1": {"Vzz_1e21_V_per_m2": 10.5, "asymmetry": 0.74, "Vzz_axis": "at 66° to its shortest bond (to Mg)"}, "Pt2": {"Vzz_1e21_V_per_m2": -13.9, "asymmetry": 0.37, "Vzz_axis": "at 60° to its shortest bond (to Mg)"}}}, "structure": {"cell": {"a": 16.804, "b": 4.397, "c": 10.589, "beta": 125.22}, "sites": [["Sr", "2a", 0, 0, 0], ["Sr", "4i", 0.3059, 0, 0.2923], ["Mg", "2c", 0, 0, 0.5], ["Mg", "4i", 0.1698, 0, 0.4257], ["Mg", "4i", 0.3156, 0, 0.9822], ["Mg", "4i", 0.4897, 0, 0.716], ["Pt", "4i", 0.1077, 0, 0.8175], ["Pt", "4i", 0.3345, 0, 0.7265]], "relaxed_in": "r²SCAN", "starting_structure": "a calculated one from the Alexandria database"}, "ground_state": {"method": "r²SCAN", "program": "dft", "energy_above_hull_meV_per_atom": 34, "magnetic_order": "none"}, "notes_on_the_results": {"notes": ["At Pt1, a coarser mesh of k-points changes the gradient by 8%.", "By Löwdin's projections in the DFT code, Pt1's d orbitals hold 9.42 electrons, and dxy + dx²−y² − (dxz + dyz)/2 − dz² is −0.01, with z along the axis of Vzz; Pt2's d orbitals hold 9.41 electrons, and dxy + dx²−y² − (dxz + dyz)/2 − dz² is 0.00, with z along the axis of Vzz. These counts move charge from anions to cations, so they compare only between sites with like neighbours, and to about 0.03 electron. A positive imbalance makes Vzz more positive, but uneven p orbitals, which aren't counted, often outweigh it.", "The gradient at Pt1 and Pt2 is what is left of large parts that cancel.", "At Sr1, Sr2, Mg1, Mg2, Mg3 and Mg4, a coarser mesh of k-points may change the gradient by up to a quarter, or by 0.04 × 10²¹ V/m² where it is small.", "We haven't compared a gradient at Pt1 and Pt2 with measurement, so the known error doesn't cover it."]}, "run_times": {"this_property": ["r²SCAN single point with electric field gradients (14 atoms, 648 k-points): 70 s on 16 vCPUs (Intel Xeon).", "r²SCAN single point with electric field gradients on a coarser k-mesh as a check (14 atoms, 288 k-points): 91 s on 4 vCPUs (Intel Xeon).", "r²SCAN single point (14 atoms, 288 k-points): 20 s on 16 vCPUs (AMD EPYC).", "Together these used 30 vCPU-minutes."]}}